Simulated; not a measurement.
{"material": "amorphous HfSiO₄", "defect": "interstitial K", "method": "These results are calculated by density functional theory, in the hybrid HSE06 unless a key names another functional. The film is modelled by 6 periodic cells, with no surface, which were chosen from 8 for a low energy, a wide gap and few dangling bonds. First the learned potential PET-MAD-S 1.6 quenched them from the melt at about 70 K/ps, with springs to keep hot anions from pairing. r²SCAN then aged each by keeping whichever of over 100 local disturbances lowered it, and r²SCAN+rVV10 relaxed it to zero stress. Plain r²SCAN then relaxed its atoms once more. Each site is a random hollow of a cell. The film only relaxes about the defect, and isn't melted or annealed with it, so an impurity that was there during growth may be bonded otherwise. The search can move the defect by a bond or more, and to another place at each charge. Our plane-wave PAW DFT code relaxed each charge at fixed volume and spin, first in r²SCAN (500 eV) from distorted starts and from the neighbouring charges' structures, and then in HSE06 (450 eV) from the best of those, at Γ. Spin–orbit coupling and zero-point motion are left out. Charged cells have Kumagai and Oba's correction, and vertical levels that of Gake et al., both in our own code, with the film's dielectric constants from perturbation theory in r²SCAN, at Γ in one to three of its cells.", "known_error": "In our tests, mostly on vacancies, H and main-group guests in oxides and nitrides, a site's thermodynamic level in HSE06 moved by 0.05 eV in VASP at the same structures (root mean square), by 0.2 in a cell four times as large, and by 0.2 with 60% more starts, which moved a mean of six sites by 0.1. Most hardly moved, and a few by 1 eV or more. Those starts moved HSE06's vertical levels by 0.4 eV, and formation energies in both HSE06 and r²SCAN by 0.2, apart from two sites in Si₃N₄. Where we compared them, HSE06's gaps of such cells lay from about 1.5 eV under measured ones (SiO₂ and AlN) to about 1 over (Nb₂O₅), so whether a level near an edge is in a real film's gap isn't settled.", "check_against_measurements": "In HSE06, eleven vertical levels in amorphous oxides were 0.9 eV from measured absorption, photoemission and detrapping energies (root mean square), which misses our bar of 0.6, though an absorption also has the attraction that these leave out. The error in a change was 1.2 eV, against 2.1 for predicting none. HSE06's thermodynamic levels in two silicate glasses failed against redox potentials in melts: under 80% of pairs were in order, and changes were worse than predicting none. A melt compensates each charge and these cells don't, and the errors follow the defect's charge, by about 1 eV for each unit.", "definitions": "A level is the Fermi level at which two relaxed charges are equal in energy, whatever barrier lies between them. A vertical level keeps the atoms of its first charge, and has no attraction between electron and hole. Each method's edges are its own highest filled and lowest empty levels of the same cell with nothing added. They can be tail states, and they and the film's own traps can lie on the miscoordinated atoms that a fast quench leaves. U is the level at which a charge gains an electron less that at which it loses one. It is given only at sites where every carrier is on or beside the defect, and the spin on the K changes in both steps with no bond between anions made or broken, so its mean needn't be the difference of the mean levels. A carrier counts as spread if under about half of it lies in a sphere of 15 atoms' volume. So small a cell can't hold a shallow, hydrogen-like state. A state with no unpaired electron is spin-restricted. Each method has its own state of each charge, which is the lowest that it found, except that one with a spread carrier has to be 0.7 eV lower to count, and one with a carrier trapped elsewhere 0.5 eV. Charges that weren't tried can be lower, as the film itself can trap further carriers. A bond is any contact within 0.45 Å of the covalent radii's sum that no third atom bridges at over 80°. Formation energies have the Fermi level at the method's own valence edge, and exchange atoms with bcc K. They leave out what the glass itself gained, where undoing the defect shows a gain. If the K held all the change, its formal valence would be the charge. An atom's spin or share is that in its Voronoi cell.", "charges_tried": ["+1", "0"], "site": "6 of 6", "place_angstrom": [6.78, 4.37, 8.39], "the_host_cells_atoms_by_number_of_bonds_in_r2scan": {"Hf": {"5": 3, "6": 12, "7": 3}, "O": {"2": 36, "3": 36}, "Si": {"4": 18}}, "structure_before_relaxing_made_from_the_r2scan_host": {"lattice_angstrom": [[11.503, -0.005, 0.246], [-0.005, 11.708, -0.087], [0.246, -0.087, 11.244]], "positions_angstrom": {"Hf1": [4.73, 9.12, 5.4], "Hf2": [11.22, 11.03, 1.56], "Hf3": [3.26, 10.63, 8.06], "Hf4": [6.1, 2.56, 10.02], "Hf5": [11.15, 4.14, 5.41], "Hf6": [0.31, 0.24, 9.45], "Hf7": [7.0, 9.18, 3.42], "Hf8": [7.96, 3.81, 1.02], "Hf9": [5.01, 0.48, 4.88], "Hf10": [8.44, 10.36, 5.98], "Hf11": [10.75, 2.57, 1.66], "Hf12": [3.76, 6.9, 3.51], "Hf13": [0.2, 5.58, 2.58], "Hf14": [6.19, 4.19, 4.73], "Hf15": [1.15, 3.53, 7.86], "Hf16": [9.31, 4.44, 9.1], "Hf17": [8.78, 1.14, 3.91], "Hf18": [2.84, 3.65, 4.81], "O19": [5.08, 11.12, 8.54], "O20": [7.39, 2.62, 5.31], "O21": [8.07, 10.08, 10.47], "O22": [9.92, 3.2, 11.4], "O23": [4.56, 1.51, 2.3], "O24": [4.51, 2.45, 4.93], "O25": [8.38, 10.76, 4.04], "O26": [1.13, 10.72, 4.95], "O27": [1.14, 11.14, 7.56], "O28": [5.47, 7.88, 3.83], "O29": [8.85, 7.53, 6.06], "O30": [4.18, 7.17, 1.52], "O31": [2.45, 2.82, 10.64], "O32": [10.13, 10.99, 9.15], "O33": [10.37, 10.15, 6.42], "O34": [10.85, 6.95, 7.58], "O35": [1.98, 6.53, 2.33], "O36": [0.61, 4.25, 0.92], "O37": [5.68, 4.45, 6.58], "O38": [0.27, 2.0, 8.65], "O39": [9.81, 2.66, 5.28], "O40": [4.0, 8.75, 7.37], "O41": [4.64, 1.43, 10.72], "O42": [2.02, 6.72, 7.61], "O43": [6.63, 2.12, 0.71], "O44": [2.31, 2.56, 3.18], "O45": [0.53, 8.11, 9.31], "O46": [8.84, 2.58, 2.45], "O47": [6.76, 9.24, 5.72], "O48": [8.51, 5.93, 8.13], "O49": [2.34, 0.88, 1.07], "O50": [6.34, 3.58, 2.67], "O51": [1.36, 5.11, 4.4], "O52": [9.48, 10.23, 1.32], "O53": [10.56, 0.79, 2.93], "O54": [6.78, 1.02, 3.3], "O55": [6.97, 9.44, 1.51], "O56": [10.72, 6.71, 1.57], "O57": [3.85, 10.98, 6.02], "O58": [3.78, 7.14, 5.62], "O59": [7.65, 5.52, 4.67], "O60": [10.01, 5.72, 10.44], "O61": [7.64, 3.94, 10.27], "O62": [2.98, 5.41, 11.24], "O63": [4.44, 6.16, 8.07], "O64": [8.8, 0.68, 6.1], "O65": [1.87, 8.01, 0.22], "O66": [6.29, 0.24, 6.39], "O67": [1.07, 8.8, 6.71], "O68": [2.98, 0.01, 3.55], "O69": [2.47, 0.39, 9.62], "O70": [3.12, 4.03, 7.05], "O71": [11.27, 0.98, 0.4], "O72": [0.74, 10.19, 10.8], "O73": [3.01, 9.03, 3.99], "O74": [6.84, 1.36, 8.74], "O75": [4.89, 3.74, 9.03], "O76": [7.73, 10.74, 7.99], "O77": [4.26, 5.01, 4.05], "O78": [1.16, 2.95, 5.82], "O79": [8.34, 5.67, 1.42], "O80": [8.46, 7.83, 3.58], "O81": [10.28, 5.95, 4.47], "O82": [1.17, 4.69, 9.47], "O83": [10.96, 4.36, 7.49], "O84": [5.42, 10.47, 3.91], "O85": [8.8, 7.98, 0.19], "O86": [8.98, 8.61, 8.41], "O87": [11.08, 3.72, 3.33], "O88": [8.7, 2.96, 7.78], "O89": [1.09, 10.15, 2.43], "O90": [2.82, 9.36, 9.46], "Si91": [2.98, 1.28, 2.51], "Si92": [8.6, 2.3, 6.36], "Si93": [3.53, 7.18, 7.22], "Si94": [1.56, 8.88, 10.3], "Si95": [0.46, 10.25, 6.33], "Si96": [6.07, 2.03, 2.23], "Si97": [6.41, 0.03, 7.99], "Si98": [2.75, 6.85, 0.89], "Si99": [9.26, 7.24, 7.6], "Si100": [3.07, 1.34, 10.81], "Si101": [0.71, 7.64, 7.78], "Si102": [1.84, 4.31, 10.87], "Si103": [9.43, 6.55, 0.59], "Si104": [4.55, 4.57, 7.71], "Si105": [8.79, 6.67, 4.64], "Si106": [8.82, 10.08, 9.07], "Si107": [8.27, 9.43, 0.6], "Si108": [2.06, 10.32, 3.7], "K109": [6.78, 4.37, 8.39]}}, "gap_in_hse06_ev": 5.85, "gap_in_r2scan_ev": 4.68, "levels": [{"charges": "+1/0", "above_valence_edge_in_hse06_ev": 4.93, "below_conduction_edge_in_hse06_ev": 0.92, "above_valence_edge_in_r2scan_ev": 4.05, "notes_on_hse06": ["Here a carrier lies mainly on the film's atoms beyond the defect's first neighbours at charge 0, in a trap that the film has anyway or that the defect made."]}], "states_in_hse06": [{"charge": "+1", "unpaired_electrons": 0, "lowest_of_the_charges_tried_at_fermi_levels": "below 4.93 eV", "formation_energy_in_r2scan_ev": -5.39, "correction_included_in_hse06_ev": 0.41, "bonds_of_the_added_K": "O at 2.80, O at 3.02 Å", "unpaired_electrons_tried_in_either_method": [0], "starts": {"HSE06": 1, "r²SCAN": 8}, "largest_force_ev_per_angstrom": 0.02, "relaxed_positions_of_atoms_that_moved_over_0.15_angstrom": {"O29": [8.81, 7.38, 6.12], "O48": [8.47, 5.93, 8.31], "O79": [8.22, 5.72, 1.31], "K109": [6.28, 7.01, 10.6]}}, {"charge": "0", "unpaired_electrons": 1, "carriers": "some trapped elsewhere in the film", "lowest_of_the_charges_tried_at_fermi_levels": "above 4.93 eV", "formation_energy_in_r2scan_ev": -1.34, "bonds_of_the_added_K": "O at 2.93, O at 2.97, O at 3.01, O at 3.07, O at 3.08 Å", "atoms_with_most_spin": [{"atom": "Hf8", "spin": 0.27, "from_the_added_atom_angstrom": 3.9, "bonds": "O at 1.97, O at 2.07, O at 2.07, O at 2.13, O at 2.23, O at 2.33 Å"}, {"atom": "Hf11", "spin": 0.27, "from_the_added_atom_angstrom": 6.6, "bonds": "O at 2.05, O at 2.06, O at 2.11, O at 2.14, O at 2.20, O at 2.28 Å"}], "unpaired_electrons_tried_in_either_method": [1], "starts": {"HSE06": 2, "r²SCAN": 15}, "largest_force_ev_per_angstrom": 0.042, "relaxed_positions_of_atoms_that_moved_over_0.15_angstrom": {"Hf11": [10.64, 2.66, 1.57], "Hf16": [9.34, 4.29, 9.31], "O22": [9.76, 3.07, 11.1], "O29": [8.8, 7.25, 6.19], "O34": [10.79, 6.88, 7.78], "O48": [8.45, 5.91, 8.45], "O55": [7.05, 9.29, 1.52], "O56": [10.63, 6.75, 1.68], "O60": [10.11, 5.66, 10.55], "O61": [7.53, 4.06, 10.33], "O67": [0.91, 8.69, 6.6], "O79": [8.14, 5.83, 1.3], "O80": [8.5, 7.82, 3.73], "O90": [2.95, 9.42, 9.55], "Si99": [9.19, 7.12, 7.75], "K109": [6.39, 6.79, 10.55]}}]}